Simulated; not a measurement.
{"formula": "TiNiPtGa", "space_group": "I-4m2", "property": "Bader charges", "method": {"name": "r²SCAN, with Bader's analysis of the density", "program": "our DFT code", "known_error": "In our tests on over 100 crystals, our DFT code's and VASP's mean charges of an element differed by 0.01 e in the median, and by about 0.3 e at most, in perchlorates, where our DFT code's match a calculation with all the electrons."}, "notes": ["A Bader charge is not an oxidation state: in a salt it's usually smaller, and in an alloy it also counts how the atoms share the space.", "Our own script averages the atoms' charges, and gives any maximum of the density on a bond between two like atoms of a non-metal or metalloid to those atoms.", "Electrons between the atoms, as in an electride, count as an atom's unless the density has a maximum there.", "The values leave out spin–orbit coupling.", "The remaining notes are on the crystal's structure and ground state.", "r²SCAN can give a metal moments that are too large, or that the real one lacks, and can choose the wrong order."], "values": {"mean_charges_e": {"Ti": 1.49, "Ni": -0.25, "Pt": -1.49, "Ga": 0.25}, "mean_basin_volumes_Å3": {"Ti": 9.3, "Ni": 12.8, "Pt": 20.7, "Ga": 12.7}}, "structure": {"cell": {"a": 3.955, "c": 7.087}, "sites": [["Ti", "2a", 0, 0, 0], ["Ni", "2c", 0, 0.5, 0.25], ["Pt", "2d", 0, 0.5, 0.75], ["Ga", "2b", 0, 0, 0.5]], "relaxed_in": "r²SCAN", "starting_structure": "a calculated one from the Alexandria database"}, "ground_state": {"method": "r²SCAN", "program": "our DFT code", "energy_above_hull_meV_per_atom": 13, "magnetic_order": "ferromagnetic"}, "run_times": {"this_property": ["Our DFT code, r²SCAN single point with Bader charges (4 atoms, 3,888 k-points, spin-polarised): 1.9 min on 4 vCPUs (AMD EPYC)."]}}